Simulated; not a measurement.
{"material": "amorphous Si oxynitride with 14% N", "nominal_atomic_percent": {"N": 9.12, "O": 56.03, "Si": 34.85}, "how_its_cells_were_made": "The learned potential PET-MAD-S 1.6 cooled 6 melts of about 100 atoms (starting temperature 4000 to 4500 K) at 88 to 99 K/ps, with its pressure corrected to DFT's, to 45% of their starting temperature, and then to 300 K in a few ps. VASP, in r²SCAN+rVV10 without spin, then relaxed each glass's atoms and volume at 0 K. Springs kept the hot anions from pairing. So fast a quench leaves more disorder than a real glass has, and the composition may really crystallise or unmix.", "cell": "Number 6 of 6. One cell's values scatter about the glass's.", "atoms_in_the_cell": {"N": 8, "O": 54, "Si": 33}, "structure": {"method": "A learned potential's quench, last relaxed in r²SCAN+rVV10 by our DFT code.", "cubic_cell_side_angstrom": 11.364, "positions_angstrom": {"N": [[0.92, 3.88, 5.28], [4.17, 4.96, 10.71], [3.41, 4.04, 3.9], [7.13, 11.13, 8.89], [1.72, 5.0, 10.39], [9.15, 8.05, 10.49], [4.92, 8.4, 2.24], [0.01, 9.27, 3.85]], "O": [[5.04, 0.74, 10.81], [2.55, 4.3, 1.49], [6.91, 4.25, 0.0], [5.2, 5.72, 4.93], [7.1, 9.79, 6.19], [6.7, 10.22, 3.7], [7.18, 6.75, 2.46], [7.35, 6.08, 9.32], [1.84, 8.31, 7.21], [5.11, 1.59, 8.28], [4.16, 2.23, 1.69], [9.0, 2.57, 0.16], [5.87, 4.1, 8.69], [9.62, 6.5, 8.42], [11.15, 8.81, 0.25], [6.67, 1.85, 1.19], [5.1, 11.17, 1.89], [10.57, 1.71, 2.15], [11.22, 3.79, 0.77], [7.06, 5.3, 6.73], [10.65, 2.87, 7.17], [9.05, 5.76, 3.93], [9.63, 3.27, 4.76], [3.22, 6.27, 8.43], [9.16, 10.48, 7.77], [1.66, 2.14, 3.16], [5.97, 6.73, 0.23], [3.18, 6.74, 3.47], [0.77, 6.0, 7.67], [0.16, 10.3, 6.38], [1.04, 11.2, 2.09], [2.27, 8.93, 2.21], [10.81, 6.1, 11.28], [11.34, 0.6, 4.42], [5.1, 4.74, 1.79], [8.45, 3.82, 8.34], [3.38, 3.63, 8.34], [10.69, 7.89, 6.59], [6.99, 9.16, 1.29], [10.14, 5.25, 6.23], [9.68, 10.75, 10.31], [10.72, 3.92, 9.58], [7.06, 2.06, 9.99], [9.19, 10.61, 4.89], [9.63, 7.41, 1.93], [9.52, 1.54, 8.99], [8.36, 8.25, 4.25], [7.62, 8.4, 8.29], [5.24, 3.42, 6.29], [7.12, 3.98, 4.4], [11.32, 9.16, 8.89], [8.91, 3.77, 2.34], [2.78, 6.09, 5.89], [2.95, 6.87, 0.9]], "Si": [[8.65, 4.2, 3.88], [8.89, 0.09, 9.07], [0.98, 9.7, 2.66], [0.33, 8.98, 7.29], [5.59, 5.15, 0.25], [6.01, 0.94, 9.47], [10.63, 6.4, 7.2], [8.6, 7.09, 3.16], [1.9, 3.33, 4.19], [9.97, 2.99, 1.39], [2.18, 6.7, 7.26], [7.41, 2.72, 0.04], [5.89, 9.85, 2.34], [10.37, 9.29, 10.21], [10.75, 3.78, 5.84], [3.62, 5.67, 4.59], [3.36, 7.73, 2.22], [10.83, 10.46, 4.89], [6.17, 4.59, 5.57], [3.13, 4.91, 9.33], [9.84, 3.05, 8.54], [7.62, 9.9, 7.71], [2.79, 5.37, 0.31], [3.88, 3.74, 2.24], [0.43, 1.08, 2.96], [8.41, 7.29, 9.16], [6.29, 7.67, 1.48], [7.86, 9.71, 4.74], [10.14, 7.47, 0.41], [5.21, 1.16, 1.03], [7.23, 4.85, 8.28], [4.87, 3.14, 7.86], [0.09, 4.69, 10.78]]}}, "density": {"method": "The volume that VASP's r²SCAN+rVV10 gave after the learned potential's quench.", "known_error": "It was 4% from the measured density (root mean square) in 45 oxide glasses and dense films.", "caution": "Some of these results are doubtful; see the notes after them.", "g_per_cm3": 2.15, "notes_on_the_results": {"caution": ["In this cell, 11% of the volume lies over 2.2 Å from any atom, where another cell of this glass has 2%. Such holes can put the density, the conductivity and the dielectric constants far under a dense film's."]}}, "thermal_conductivity": {"method": "Calculated by the harmonic theory of Allen and Feldman, in r²SCAN+rVV10 without spin, by our plane-wave PAW DFT code. That relaxed the cell's atoms again at its volume, to 0.003 eV/Å, and found its force constants by perturbation theory, at 500 eV and Γ. They were interpolated to 4×4×4 wavevectors, with the long-ranged forces of the Born charges. A mode's diffusivity sums its couplings to the others by the heat flux, and we gave that sum's delta function a Gaussian's standard deviation of 1.6 meV, which is four spacings of the lower half of the modes. The modes have Bose–Einstein statistics, and the structure is frozen at every temperature. Anharmonicity, the long free paths of sound waves, any electrons' heat and a film's interfaces are left out.", "known_error": "It usually reads low, and it failed its check on films. For about 55 bulk oxide glasses at room temperature, it gave a median 0.8 of the measured value, and 0.65 to 1.1 for eight in ten. About a quarter of those were measured as diffusivities, which we multiplied by our own heat capacities. For 19 oxide and nitride films the median was 0.8 too, but that range was 0.5 to 1.6, and it predicted the changes between one laboratory's films no better than assuming none. In–Zn and In–Ga–Zn oxides read 0.45 to 0.75, and no oxide of Hf or Zr could be checked. Other temperatures are nearly unchecked, and the cold values can be much lower still, as Si₃N₄'s was at 100 K.", "cautions": ["Some of these results are doubtful; see the notes after them."], "at_300_k_w_per_m_k": 0.893, "along_x_y_and_z_at_300_k_w_per_m_k": [0.777, 0.952, 0.95], "by_temperature_w_per_m_k": {"100 K": 0.432, "150 K": 0.61, "200 K": 0.735, "250 K": 0.825, "300 K": 0.893, "400 K": 0.986, "500 K": 1.04, "600 K": 1.08}, "notes_on_the_results": {"cautions": ["In this cell, some interpolated modes away from Γ are imaginary, and are left out."]}}, "dielectric_response": {"method": "Perturbation theory in r²SCAN+rVV10 by our DFT code, on a shifted 2×2×2 mesh, with the ions' part from the harmonic modes at Γ. One soft mode can dominate that part in a cell.", "known_error": "These weren't themselves checked against measurements. In 356 oxide cells both constants were a median 2% above those of a method in VASP, whose static constant erred by about 25% against measured oxides. That one was 1.6 to 1.8 times too high for five of nine films with much La or Zr, and only 0.4 to 0.6 of the four highest measured constants, those of Nb₂O₅, SrTa₂O₆, LaLuO₃ and a bismuth borate.", "electronic_dielectric_constant": 2.23, "static_dielectric_constant": 3.93, "mean_born_charges_e": {"N": -1.85, "O": -1.64, "Si": 3.12}}, "run_times": ["r²SCAN+rVV10 relaxation, perturbation theory with a field and Allen–Feldman sums in our DFT code (95 atoms): 573 s on 16 vCPUs (AMD EPYC)."]}